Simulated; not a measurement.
{"material": "amorphous Si₁₉Ge₁₄S₃₆Se₃₁", "family": "infrared chalcogenide glasses", "design": {"base": "S", "second": "Se", "second_percent": 31, "third": "Ge", "third_percent": 14, "fourth": "Si", "fourth_percent": 19}, "nominal_atomic_percent": {"Ge": 14.0, "S": 36.0, "Se": 31.0, "Si": 19.0}, "method": "One cell of this glass, which learned potentials quenched from the melt and DFT then relaxed. One cell's values scatter about the glass's. The melts were cooled under a load, which was chosen to bring six trial glasses near their measured densities. So fast a quench leaves more disorder than a real glass has, and the composition may really crystallise or unmix. VASP then calculated the cells in r²SCAN+rVV10 at one k-point, without spin. A cell counts as relaxed if no force is over 0.15 eV/Å. A learned potential proposes how the ions follow a strain or a field, and directions in which it slides are pinned. That can leave one cell's modulus a fifth too high. The moduli are Voigt's averages, an upper bound. Neighbours are counted within 0.4 Å of the sum of their covalent radii but not across four-membered rings, and their means are over the atoms. The mean bond length averages each kind of bond's median. The formation energy is from the elements' crystals and molecules, whose runs had their own cutoff and k-meshes, with no correction. The electrons' responses are plain r²SCAN's. The spectrum is of independent electrons on a finer mesh, with the empty bands raised by HSE06's shift. Tauc's line is fitted where α is 100,000 to 400,000 per cm. The index is at 1550 nm, from that spectrum alone. The index leaves out the defects' absorption, below the Tauc gap or under 0.25 eV in r²SCAN. A nearly gapless cell's index can be a fifth from the others'.", "check_against_measurements": {"summary": "Against measurements on chalcogenide films and glasses, this method's mean error, and its root-mean-square error in a change, were: density 3% low and 4% (32 cases, and 1 with no value); Young's modulus 14% low and 20% (32 cases); index 7% high and 11% (18 cases); dielectric constant κ 4% high and 24% (8 cases, and 2 with no value); Tauc gap 22% low and 29% (27 cases). Over amorphous materials of all sorts, they were 1% high and 2% for 50 bond lengths, and 1% high and 13% for 53 coordination numbers. Between like materials the Tauc gap did no better than predicting no change. There were too few cases to judge dielectric constant κ. No formation energy or thermal conductivity was compared.", "properties": {"density": {"bar": "met", "least_change_taken_as_resolved": "10%"}, "Young's modulus": {"bar": "missed, with an error in a change of 20%, against a bar of 13% and 44% for predicting no change", "least_change_taken_as_resolved": "22%"}, "refractive index": {"bar": "missed, with an error in a change of 11%, against a bar of 3.5% and 22% for predicting no change", "least_change_taken_as_resolved": "13%"}, "mean bond length": {"bar": "missed, with an error in a change of 2.7% among films, against a bar of 2% and 22% for predicting no change", "least_change_taken_as_resolved": "4%"}, "mean coordination number": {"bar": "missed, with an error in a change of 13% (15% among films), against a bar of 10% and 69% for predicting no change", "least_change_taken_as_resolved": "17%"}}, "failed": {"Tauc gap, between like materials": "an error in a change of 29%, against a bar of 9% and 24% for predicting no change"}}, "atoms_in_the_cell": {"Ge": 14, "S": 36, "Se": 31, "Si": 19}, "density_g_per_cm3": 2.897, "youngs_modulus_gpa": 10.93, "mean_coordination": 2.64, "mean_bond_length_angstrom": 2.245, "formation_energy_ev_per_atom": -0.404, "static_dielectric_constant": 5.899, "refractive_index": 2.07, "tauc_gap_ev": 2.195, "bulk_modulus_gpa": 9.36, "shear_modulus_gpa": 4.187, "electronic_dielectric_constant": 4.332, "hse06_gap_between_levels_at_gamma_ev": 1.192, "failures": [], "structure_from_the_learned_potential": {"cubic_cell_side_angstrom": 14.174, "positions_angstrom": {"Ge": [[1.093, 11.133, 2.045], [1.732, 5.694, 4.503], [13.264, 6.129, 5.801], [5.826, 1.551, 4.909], [0.537, 4.045, 11.802], [4.38, 4.218, 6.1], [4.972, 7.159, 4.276], [1.793, 9.985, 7.698], [11.077, 0.152, 8.87], [2.938, 11.412, 13.46], [13.251, 5.42, 8.994], [12.278, 9.271, 7.323], [12.79, 1.97, 3.489], [8.26, 6.489, 3.616]], "S": [[6.45, 3.405, 5.911], [1.158, 6.174, 6.652], [8.77, 7.773, 1.841], [8.898, 14.153, 1.967], [7.038, 3.989, 11.638], [11.692, 0.72, 14.15], [7.395, 0.002, 4.956], [10.35, 9.145, 8.479], [5.795, 1.814, 2.683], [4.483, 6.008, 10.436], [6.22, 5.706, 3.153], [5.668, 12.546, 2.403], [2.625, 3.256, 12.022], [6.601, 11.426, 9.841], [2.324, 12.271, 3.553], [1.147, 11.93, 6.776], [13.824, 5.474, 3.726], [13.668, 9.145, 13.157], [9.538, 12.717, 12.908], [11.893, 11.298, 6.493], [14.1, 12.387, 0.596], [3.896, 0.788, 5.752], [2.522, 9.212, 5.751], [12.34, 8.122, 5.437], [7.371, 7.159, 12.381], [1.536, 11.332, 11.758], [4.465, 5.657, 13.652], [12.091, 14.057, 4.438], [10.955, 1.114, 10.901], [4.86, 11.943, 7.144], [9.694, 12.545, 9.061], [3.597, 3.463, 8.04], [6.516, 8.653, 7.916], [7.845, 11.027, 0.842], [6.576, 0.116, 13.679], [0.203, 0.8, 12.363]], "Se": [[1.162, 6.357, 11.76], [5.94, 9.335, 4.264], [9.811, 5.266, 10.275], [13.855, 3.25, 9.751], [3.873, 13.35, 10.502], [0.556, 1.419, 1.942], [8.394, 11.121, 5.953], [13.951, 10.025, 3.621], [2.895, 7.269, 3.122], [12.381, 12.083, 11.574], [8.711, 7.222, 5.812], [11.248, 10.599, 1.378], [2.53, 0.51, 9.089], [14.038, 2.336, 5.608], [10.09, 9.086, 12.59], [6.301, 0.873, 8.46], [10.428, 1.614, 7.15], [2.522, 9.714, 0.864], [9.405, 4.518, 14.112], [3.408, 9.547, 9.395], [13.314, 3.927, 13.692], [13.274, 13.995, 8.164], [9.998, 4.899, 3.294], [2.949, 3.682, 4.29], [4.636, 6.496, 6.532], [5.22, 11.085, 13.105], [11.823, 6.449, 10.699], [12.188, 6.913, 0.888], [3.054, 13.622, 0.165], [11.77, 4.926, 7.145], [14.091, 8.983, 8.826]], "Si": [[4.16, 1.44, 7.786], [9.662, 10.847, 13.945], [10.064, 11.06, 7.546], [1.463, 10.897, 4.935], [8.167, 13.095, 0.284], [11.786, 8.933, 14.124], [6.963, 0.028, 2.876], [5.469, 12.99, 8.942], [13.61, 1.714, 0.009], [13.97, 11.244, 12.968], [12.336, 0.116, 12.203], [10.087, 6.161, 1.378], [5.353, 10.347, 8.454], [3.158, 5.318, 11.982], [5.85, 5.729, 12.033], [12.469, 0.876, 6.262], [7.408, 9.078, 6.008], [5.184, 12.924, 0.328], [8.577, 5.38, 12.183]]}}, "structure_relaxed_by_dft": {"cubic_cell_side_angstrom": 14.348, "positions_angstrom": {"Ge": [[1.115, 11.258, 2.089], [1.811, 5.718, 4.601], [13.58, 6.282, 5.97], [5.842, 1.484, 4.906], [0.594, 4.208, 12.015], [4.473, 4.214, 6.127], [5.031, 7.233, 4.353], [1.802, 10.064, 7.764], [11.271, 0.067, 8.993], [2.978, 11.478, 13.655], [12.775, 5.113, 9.345], [12.464, 9.394, 7.472], [12.831, 1.937, 3.55], [8.332, 6.628, 3.624]], "S": [[6.523, 3.36, 5.861], [1.307, 6.222, 6.759], [8.834, 7.939, 1.858], [8.914, 14.252, 1.95], [7.251, 4.262, 11.709], [11.892, 0.777, 14.282], [7.394, 14.255, 4.963], [10.503, 9.223, 8.57], [5.784, 1.69, 2.676], [4.573, 6.133, 10.54], [6.296, 5.813, 3.188], [5.753, 12.582, 2.38], [2.652, 3.347, 11.991], [6.606, 11.567, 9.899], [2.315, 12.38, 3.632], [1.066, 11.977, 6.836], [14.029, 5.54, 3.9], [13.831, 9.297, 13.389], [9.684, 12.874, 13.082], [12.05, 11.41, 6.624], [14.303, 12.538, 0.64], [3.904, 0.772, 5.792], [2.539, 9.303, 5.817], [12.598, 8.235, 5.572], [7.368, 7.39, 12.614], [1.552, 11.428, 11.96], [4.529, 5.661, 13.746], [12.347, 14.146, 4.569], [11.166, 1.071, 11.019], [4.864, 12.034, 7.192], [9.859, 12.633, 9.194], [3.722, 3.461, 8.096], [6.537, 8.754, 7.966], [7.931, 11.109, 0.74], [6.608, 14.338, 13.804], [0.244, 0.846, 12.508]], "Se": [[1.249, 6.495, 11.97], [6.0, 9.425, 4.347], [9.858, 5.979, 10.351], [14.209, 3.432, 9.804], [3.842, 13.479, 10.522], [0.552, 1.489, 1.951], [8.505, 11.236, 6.107], [14.141, 10.105, 3.634], [2.932, 7.309, 3.21], [12.574, 12.262, 11.808], [8.821, 7.375, 5.812], [11.384, 10.827, 1.384], [2.536, 0.46, 9.07], [14.071, 2.453, 5.709], [10.258, 9.163, 12.843], [6.317, 0.801, 8.488], [10.592, 1.508, 7.277], [2.544, 9.811, 0.922], [9.706, 4.845, 14.142], [3.425, 9.666, 9.471], [13.57, 3.981, 13.869], [13.472, 14.141, 8.302], [10.074, 5.038, 3.267], [2.969, 3.676, 4.375], [4.725, 6.494, 6.593], [5.251, 11.117, 13.283], [12.072, 6.682, 10.936], [12.363, 7.153, 1.116], [3.098, 13.681, 0.206], [11.803, 5.212, 7.261], [14.302, 9.007, 8.923]], "Si": [[4.195, 1.418, 7.82], [9.8, 11.0, 14.113], [10.216, 11.16, 7.675], [1.459, 10.978, 4.99], [8.233, 13.191, 0.238], [11.966, 9.112, 0.034], [6.987, 14.273, 2.873], [5.453, 13.101, 8.98], [13.834, 1.717, 0.012], [14.17, 11.398, 13.19], [12.559, 0.143, 12.357], [10.23, 6.401, 1.419], [5.379, 10.459, 8.518], [3.249, 5.404, 12.055], [5.932, 5.888, 12.159], [12.665, 0.84, 6.365], [7.479, 9.208, 6.093], [5.237, 12.972, 0.318], [8.681, 5.716, 12.337]]}}, "run_times": ["melt and quench on a learned NEP in LAMMPS, and an anneal on PET-MAD-S 1.6, 6 runs (100 atoms): 1,028 to 1,270 s each on 4 vCPUs (AMD EPYC).", "r²SCAN+rVV10 relaxation in VASP, 6 runs (100 atoms): 524 to 1,717 s each on 16 vCPUs (AMD EPYC, Intel Xeon).", "r²SCAN response to a field in VASP, 4 runs (100 atoms): 1,955 to 2,726 s each on 16 vCPUs (AMD EPYC).", "r²SCAN+rVV10 force constants in VASP, 4 runs (100 atoms): 564 to 1,405 s each on 16 vCPUs (AMD EPYC, Intel Xeon).", "r²SCAN+rVV10 elastic constants in VASP, 6 runs (100 atoms): 1,078 to 1,606 s each on 16 vCPUs (AMD EPYC, Intel Xeon).", "HSE06 levels in VASP, 4 runs (100 atoms): 133 to 197 s each on 16 vCPUs (AMD EPYC).", "r²SCAN optical spectrum in VASP, 4 runs (100 atoms): 634 to 961 s each on 16 vCPUs (AMD EPYC)."]}